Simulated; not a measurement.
{"formula": "Dy6Co2Ga", "space_group": "Immm", "property": "altermagnetism and spin splitting", "method": {"name": "r²SCAN", "program": "our DFT code", "known_error": "Its classing of a given order agreed with a second analysis for all 137 antiferromagnets in our tests, so it is as sure as the calculated order and structure."}, "notes": ["The class leaves out the moments of the 4f electrons that are held in the core, and so holds only while those have no order of their own.", "The remaining notes are on the crystal's structure and ground state.", "Dy is calculated as trivalent, with its 4f electrons held in the core, so their moment and levels are left out. Its PAW file is pslibrary's, regenerated with an added f projector that was set by agreement with VASP.", "r²SCAN puts the magnetic metals Cr, Fe and Co too low in energy beside many of their compounds, so one that has been made can seem unstable, most of all where that element is among its competing phases.", "r²SCAN can give a metal moments that are too large, or that the real one lacks, and can choose the wrong order."], "values": {"is_altermagnet_without_4f_moments": false, "largest_spin_moment_within_a_sphere_without_4f_moments_μB": 0.82}, "structure": {"cell": {"a": 9.192, "b": 9.578, "c": 9.776}, "sites": [["Dy", "8l", 0, 0.3044, 0.2391], ["Dy", "8m", 0.1876, 0, 0.1725], ["Dy", "8n", 0.2799, 0.3207, 0], ["Co", "4g", 0, 0.1632, 0], ["Co", "4i", 0, 0, 0.3875], ["Ga", "2b", 0, 0.5, 0.5], ["Ga", "2d", 0.5, 0, 0.5]], "relaxed_in": "r²SCAN", "starting_structure": "a calculated one from the Materials Project"}, "ground_state": {"method": "r²SCAN", "program": "our DFT code", "energy_above_hull_meV_per_atom": 12, "magnetic_order_without_4f_moments": "antiferromagnetic"}, "notes_on_the_results": {"notes": ["In the calculated order, spins are parallel out to 4.10 Å, and opposed in all of the Co1–Co2 pairs at 5.72 Å and in none at 6.19 Å. An element's sites are numbered as they come in the structure. The real crystal's pattern can be another.", "It isn't an altermagnet, since a translation takes one spin's atoms to the other's, which makes the two spins' bands the same at every k-point. None of the orders that were searched is one."]}}